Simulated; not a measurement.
{"formula": "BaZrO3", "space_group": "R-3c", "property": "point defect", "of": {"defect": "interstitial O"}, "method": {"name": "HSE06 supercell at one k-point, with the atoms held where r²SCAN left them after a search in PBEsol, and corrected for its size", "program": "VASP 6.6.1, with our DFT code for the band gap and the permittivities, and pydefect 0.10.1 for the correction"}, "notes": ["Charges from 0 to −2 were calculated, in a supercell of 60 atoms whose images lie 10.3 Å apart. There, at one mean-value k-point, away from Γ, VASP relaxed nine defect structures with PBEsol, and then, with r²SCAN, the best at each charge that the defect held. A relaxation stops, often at its first step in the second functional, once it is predicted to gain under 4 meV more in the first or 8 meV in the second, and that gain is counted. One that runs out of steps may have up to 50 meV left. The size correction (after Kumagai and Oba) uses a static permittivity of 53 to 54 by axis.", "Only its likeliest places were calculated, so a lower one may have been missed. Only the nearest neighbours are listed, so longer bonds may be left out.", "The remaining notes are on the crystal's structure and ground state.", "The gap in r²SCAN is typically 20 to 30% too narrow, by our tests."], "caution": "Some of these results are doubtful; see the notes after them.", "structure": {"cell": {"a": 5.947, "c": 14.564}, "sites": [["Ba", "6a", 0, 0, 0.25], ["Zr", "6b", 0, 0, 0], ["O", "18e", 0.4921, 0, 0.25]], "relaxed_in": "r²SCAN", "starting_structure": "a calculated one from the Open Quantum Materials Database"}, "values": {"host_band_gap_eV": 4.7, "stable_charges": [0, -2], "further_charges_may_be_stable": true, "transition_levels": [{"charges": "0/-2", "above_valence_band_eV": 2.63, "below_conduction_band_eV": 2.07}]}, "ground_state": {"method": "r²SCAN", "program": "our DFT code", "energy_above_hull_meV_per_atom": 0, "magnetic_order": "none"}, "notes_on_the_results": {"notes": ["VASP then ran HSE06 on three of the defect's structures and on the perfect cell, with the atoms held. Those are the states that were stable in r²SCAN or might become so, and the hybrid hasn't tested any other charge. The valence-band top is the perfect cell's highest level, moved by r²SCAN's step from its k-point to the true top, and the gap of 4.7 eV is HSE06's by our DFT code.", "As the Fermi level rises through the gap, the defect's charge goes from 0 to −2. (0/−2) lies 2.63 eV above the valence-band top and 2.07 eV below the conduction-band bottom. It takes more than one electron at once (negative U), and there the charge −1 lies 0.25 eV higher. No positive state was found to be stable in the gap.", "Counting from the valence-band top, the study from r²SCAN's energies, in the same gap, has (0/−2) at 2.53 eV.", "At a charge of −2, it has 2 Zr at 2.12 Å, 3 O at 2.29 to 2.56 Å and 2 Ba at 2.50 Å, and one O atom has moved 1.1 Å away from it. At a charge of 0, it has 1 O at 1.48 Å, and one O atom has moved 0.8 Å away from it.", "At a charge of 0, HSE06 leaves a force of 1.2 eV/Å, net of any in the perfect cell, on an atom, so that state might gain up to some tenths of an eV by relaxing.", "No run was made at a positive charge, since the search stops where PBEsol shows no level of the defect's own for more holes, so such a state isn't ruled out.", "HSE06 often makes so wide a gap too narrow, by a few tenths of an eV or, in the widest, by over 2 eV, so levels may lie further from one edge or both than is given, and one just inside the true gap may be missed.", "The remaining notes are on the crystal's structure and ground state.", "The crystal's structure is within 0.1 Å of space group Pm-3m."], "on_the_method": {"known_error": "This sort of defect wasn't checked systematically, but donors' levels deeper than 0.1 eV were 0.3 eV from measured ones on average, and anion vacancies' 0.5 eV."}}, "run_times": {"this_property": ["Our DFT code, r²SCAN single point, 2 runs (10 atoms): 6 s (4×4×4 k-mesh) and 10 s (7×7×7 k-mesh) on 4 vCPUs (AMD EPYC).", "Our DFT code, HSE06 single point (10 atoms, 50 k-points): 11 s on 16 vCPUs (AMD EPYC).", "Our DFT code, r²SCAN single point with band energies (10 atoms, 5×5×5 k-mesh, bands at 4 k-points): 7 s on 4 vCPUs (AMD EPYC).", "Our DFT code, r²SCAN DFPT Γ-point phonons, permittivity and Born charges with their ground state (10 atoms, 4×4×4 k-mesh, further k-points of its own for the field's response): 14 s on 16 vCPUs (AMD EPYC).", "pydefect, finite-size charge corrections, 8 runs: 2 to 3 s each on 4 vCPUs (AMD EPYC), summing to 19 s.", "Its runs, timed or not, include those on the perfect crystal, and the semilocal search for the defect's structures."]}}